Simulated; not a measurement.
{"formula": "Ni3Pd4Cu2", "space_group": "C2/m", "property": "relaxed structure and formation energy", "method": {"name": "r²SCAN", "program": "dft", "known_error": "On magnetic metals in our tests, it missed measured formation enthalpies by 0.08 eV per atom and volumes by 2% on average. Its competing phases and elements may have used any of our builds. Put on one zero, their energies agreed within 0.13 meV per atom in nine of ten, but about one magnetic run in fifty ended in another state."}, "notes": ["A learned potential took the relaxation's first steps, and DFT finished it. No distortion of lower symmetry was looked for, except any that an order of spins or orbitals brings, so the crystal may be unstable against one.", "The hull is built from a list of measured and predicted phases of these elements, in the same method. Most of those were relaxed by a learned potential and then loosely by DFT, which in a few left the potential's cell as it was.", "In our tests the cohesive energies of 22 transition metals missed by 0.4 eV per atom on average, and a compound carries its elements' errors in proportion.", "The states at the Fermi level are averaged over about 0.1 eV.", "A label such as Ni1 counts that element's sites, in the structure's order.", "The formation energy is relative to ferromagnetic fcc Ni, fcc Pd (ferromagnetic in r²SCAN, unlike the real metal; the moments lower that metal by about 10 meV per Pd atom) and fcc Cu.", "Our list of phases has no other structure of this formula, so none was compared.", "r²SCAN can give a metal moments that are too large, or that the real one lacks, and can choose the wrong order."], "structure": {"cell": {"a": 13.524, "b": 2.688, "c": 7.131, "beta": 115.85}, "sites": [["Ni", "2a", 0, 0, 0], ["Ni", "4i", 0.145, 0, 0.6745], ["Pd", "4i", 0.1929, 0, 0.3166], ["Pd", "4i", 0.4803, 0, 0.6713], ["Cu", "4i", 0.331, 0, 0.01]], "relaxed_in": "r²SCAN", "before_relaxation": {"source": "a calculated one from the Alexandria database", "space_group": "C2/m", "cell": {"a": 13.71, "b": 2.7, "c": 7.192, "beta": 115.74}, "sites": [["Ni", "2a", 0, 0, 0], ["Ni", "4i", 0.1456, 0, 0.6709], ["Pd", "4i", 0.1911, 0, 0.3169], ["Pd", "4i", 0.481, 0, 0.6717], ["Cu", "4i", 0.3316, 0, 0.0114]]}}, "values": {"formation_energy_eV_per_atom": 0.023, "energy_above_hull_meV_per_atom": 84, "cohesive_energy_eV_per_atom": 4.22, "band_gap_eV": 0.0, "states_at_fermi_level_per_eV_per_atom": 0.76, "unenhanced_sommerfeld_coefficient_mJ_per_K2_per_mol_of_atoms": 1.79, "density_g_per_cm3": 10.38, "volume_Å3_per_atom": 12.96, "magnetic_order": "ferromagnetic", "kind_of_order_is_decided_in_this_method": true, "net_moment_μB_per_formula_unit": 3.56, "dimensions_of_bonding": 3, "is_polar": false, "nearest_neighbours_Å": {"Ni–Cu": 2.52, "Ni–Pd": 2.55, "Pd–Cu": 2.57}, "neighbours": {"Ni1": "6 Pd (2 at 2.60 and 4 at 2.61 Å), 4 Cu at 2.68 Å and 2 Ni at 2.69 Å [cuboctahedron]", "Ni2": "3 Cu (2 at 2.52 and 1 at 2.61 Å), 7 Pd at 2.55 to 2.89 Å and 2 Ni at 2.69 Å [anticuboctahedron]", "Pd1": "4 Ni (2 at 2.55, 1 at 2.60 and 1 at 2.89 Å), 2 Cu at 2.58 Å and 6 Pd (2 at 2.69, 2 at 2.73 and 2 at 2.74 Å) [anticuboctahedron]", "Pd2": "1 Cu at 2.57 Å, 6 Ni (2 at 2.59, 2 at 2.61 and 2 at 2.67 Å) and 5 Pd (2 at 2.69, 1 at 2.72 and 2 at 2.73 Å) [anticuboctahedron]", "Cu": "5 Ni (2 at 2.52, 1 at 2.61 and 2 at 2.68 Å), 4 Cu (2 at 2.52 and 2 at 2.69 Å) and 3 Pd (1 at 2.57 and 2 at 2.58 Å) [cuboctahedron]"}, "lowest_mixture_of_other_formulas": [{"formula": "PdCu", "space_group": "Pm-3m", "share_of_atoms": 0.444, "formation_energy_eV_per_atom": -0.124, "structure_is_from": "the Materials Project"}, {"formula": "NiPd3", "space_group": "P4/mmm", "share_of_atoms": 0.296, "formation_energy_eV_per_atom": -0.023, "structure_is_by_analogy": true}, {"formula": "Ni", "share_of_atoms": 0.259}], "energy_above_that_mixture_meV_per_atom": 84}, "run_times": {"relaxation_and_ground_state": ["The learned potential PET-OMat, first guess at the structure, which DFT may not use (9 atoms): 9 s on 4 vCPUs (AMD EPYC).", "r²SCAN single point, 2 runs (9 atoms): 28 s (320 k-points, light settings) and 34 s (80 k-points, spin-polarised) on 4 vCPUs (Intel Xeon).", "r²SCAN single point, 17 runs (spin-polarised): from 10 s (9 atoms, 320 k-points, light settings) to 2.6 min (36 atoms, 100 k-points, light settings) on 16 vCPUs, summing to 9.3 min.", "r²SCAN relaxation, 2 runs (spin-polarised): 18 s (9 atoms, 405 k-points, 6 steps) and 41 s (18 atoms, 378 k-points, 5 steps) on 16 vCPUs (AMD EPYC).", "r²SCAN single point with band energies (9 atoms, 756 k-points, bands at 477 k-points, spin-polarised): 97 s on 16 vCPUs (Intel Xeon).", "Together these used 3.3 vCPU-hours."]}}